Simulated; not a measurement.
{"formula": "K2NaNbOF5", "space_group": "I4mm", "property": "magnetic ground state among collinear orders", "method": {"name": "r²SCAN", "program": "dft", "known_error": "On insulators without a U in our tests, it told rightly whether a magnet has a net moment or is an antiferromagnet in 124 of 135, missed measured ordered moments by 0.4 μB on average, and gave an order to 9 of 22 that really have none. Its competing phases and elements may have used any of our builds. Put on one zero, their energies agreed within 0.13 meV per atom in nine of ten, but about one magnetic run in fifty ended in another state."}, "notes": ["The moments are spins alone, and a site's is that within a sphere whose radius is about 0.4 of its atom's shortest bond. That holds only a third to three quarters of a 4d or 5d ion's spin."], "caution": "Some of these results are doubtful; see the notes after them.", "values": {"magnetic_order": "antiferromagnetic", "kind_of_order_is_decided_in_this_method": false, "net_moment_μB_per_formula_unit": 0.0, "site_moments_μB": {"Nb": [0.38, -0.38], "O": [0.05, -0.05]}, "list_of_orders": [{"order": "the ground state's order (spins opposed in half of the Nb–Nb pairs at 6.00 Å and all at 6.03 Å)", "energy_meV_per_magnetic_atom": -0.3}, {"order": "spins opposed in half of the Nb–Nb pairs at 6.00 Å and half at 6.03 Å", "energy_meV_per_magnetic_atom": -0.2}, {"order": "spins opposed in all of the Nb–Nb pairs at 6.00 Å and none at 6.03 Å", "energy_meV_per_magnetic_atom": 0.0}, {"order": "parallel spins", "energy_meV_per_magnetic_atom": 0}]}, "structure": {"cell": {"a": 6.029, "c": 8.452}, "sites": [["K", "4b", 0, 0.5, 0], ["Na", "2a", 0, 0, 0.2384], ["Nb", "2a", 0, 0, 0.7566], ["O", "2a", 0, 0, 0.9666], ["F", "2a", 0, 0, 0.5042], ["F", "8c", 0.2401, 0.2401, 0.7266]], "relaxed_in": "r²SCAN", "starting_structure": "a calculated one from the Alexandria database"}, "ground_state": {"method": "r²SCAN", "program": "dft", "energy_above_hull_meV_per_atom": 30}, "notes_on_the_results": {"notes": ["By their coarse meshes of k-points, the list's energies can be several meV off.", "The lowest orders that were compared lie within 1 meV per magnetic atom of each other, so in this method the crystal would order only below about 10 K, if at all, unless other pairs of spins couple more strongly.", "The magnetic order is undecided, since the lowest states are too close to rank with confidence. One of them has a net moment of 1.0 μB per formula unit, and the values are for another. Spins are opposed in half of the Nb–Nb pairs at 6.00 Å and in all at 6.03 Å. The spins form alternating (110) layers, 4.3 Å apart. With its spins parallel, the net moment is 1.00 μB per formula unit, which counts the spin outside the spheres too.", "This is the lowest state found from five collinear starts. The list's distances and energies, per Nb, are from rougher runs with fewer k-points, on the structure relaxed from parallel spins. With the full k-points, and relaxed only where that promised a gain, this state lies 0.3 meV per Nb below parallel spins. Relaxing this order promised next to no gain, so its structure is the one to which the parallel start relaxed. The gap depends on the order: in r²SCAN and on the same k-points, another state, with a net moment of 1.0 μB per formula unit, has a gap that is 0.06 eV narrower. The list leaves out the state without moments, which lies at +542.", "Without a U, the gap in r²SCAN of a compound with moments on an open d shell can be several times too narrow."]}}